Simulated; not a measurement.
{"material": "Al0.75Sc0.25N with Gd on 4.17% of the cation sites, stress-free", "series": ["Wurtzites with 2 Gd on cation sites, in a cell of 48 formula units, stress-free: the host changes", "Al0.75Sc0.25N with 2 X on cation sites, in a cell of 48 formula units, stress-free: the element X changes", "Al0.75Sc0.25N with n Gd on cation sites, in a cell of 48 formula units, stress-free: the number n changes"], "method": "Plane-wave PAW DFT in our DFT code, with static nuclei, in a neutral periodic cell of 48 formula units, Al34Sc12Gd2N48. Structures were searched with the learned potential PET-MAD, which also proposed the steps, and relaxed on r²SCAN+rVV10's forces at the k-point (¼, ¼, ¼). Values in r²SCAN, PBEsol and LDA are each relaxed again in that functional, on its own lattice, and HSE06's are single points on the r²SCAN+rVV10 structures. Energies, gaps and charges are taken on four k-points that include Γ, after a search for lower electronic states, which also tries spin in the main method, and in the others if the gap is narrow. A gap is between the last filled and the first empty level there, a defect's included. The smooth cutoff is centred at 570 eV, or 510 eV in HSE06. The cell's size and c/a are free, and it keeps its hexagonal shape. The cations are in one fixed quasi-random arrangement. The 4f shell of Gd is held in the core. Coordinations are Hoppe's effective ones, with their weighted bond lengths. The dopants' and vacancies' sites aren't searched again in the reversed state, so it can differ in energy. Uniform reversal is a climbing elastic band on which the columns of atoms along c are held in step. The atoms are otherwise free. A barrier is its top over the starting state. That top wasn't tested for a second unstable direction, so a lower way may lie beside it. The polarisation is half the charge that a reversal moves along c, by Berry phases. Those phases, and the images' and the reversed state's energies, are at (¼, ¼, ¼). The steepest slope is the field along c at which the band's own path would run downhill throughout. Nothing is relaxed in a field, so it only estimates the intrinsic coercive field. Real films switch by nuclei and moving walls, at lower fields. The free path holds no atoms, and its barrier depends on the cell's size. It was searched with PET-MAD, on which its way between the saddles rests. The other methods have only the saddle that is highest in the main one.", "known_errors": ["The checks against measurements give mean differences, for r²SCAN+rVV10 unless another method is named. Our marks were set beforehand. A value's is in brackets, and changes between compositions or stresses have to be within 50% of their size, with 80% going the right way.", "The polarisation, against the remanent one of AlScN, AlBN, AlYN, AlGdN, GaScN and ZnMgO films: 7% off on 15 values (mark 10%); the changes are 37% off; 6 of 6 go the right way. This met our marks.", "The steepest slope of a uniform reversal's energy against its polarisation, in stress-free cells, against alloy films' coercive fields: 4.0 times as large on 9 values (mark 50%). This missed our marks. In clamped AlScN it's 6 times. Films switch by nuclei and moving walls.", "That slope's relative changes, against those of coercive fields: the changes are 39% off; 12 of 14 go the right way. This met our marks.", "Barriers have no measured values. Other dopants weren't checked, nor the effects of vacancies.", "VASP's r²SCAN+rVV10 differs by 1% on 6 barriers (of 228 meV per formula unit on average).", "In undoped crystals, on 24 barriers (of 409 meV per formula unit on average), the differences from the RPA are 3% for r²SCAN+rVV10, 4% for r²SCAN, 8% for PBEsol, 4% for LDA and 2% for HSE06.", "The free path is searched twice, the second time harder, and the lower sound one is kept. ", "Our DFT code warns that the Berry phases' mesh is coarse, but 2×2×4 k-points changed 7 polarisations by 0.2% at most.", "Another quasi-random arrangement of the dopants changed 12 uniform barriers by 4% on average, and 19 meV per formula unit at most."], "starting_state": {"r²SCAN+rVV10": {"a_A": 3.25, "c_A": 5.034, "c_over_a": 1.549, "mean_u": 0.3917, "least_and_most_buckling_of_a_column_A": [0.25, 0.65], "volume_per_cation_site_A3": 23.02, "by_element": {"Al": {"coordination": 4.0, "bond_A": 1.905, "bader_charge_e": 2.49}, "Sc": {"coordination": 4.0, "bond_A": 2.081, "bader_charge_e": 1.89}, "Gd": {"coordination": 4.0, "bond_A": 2.228, "bader_charge_e": 1.86}, "N": {"coordination": 3.7, "bond_A": 1.938, "bader_charge_e": -2.31}}}, "gap_eV": {"r²SCAN+rVV10": 3.73, "HSE06": 4.61}}, "uniform_reversal": {"by the layered hexagonal structure": {"motion": "Each buckled layer flattens, and buckles the other way.", "barrier_meV_per_formula_unit": {"r²SCAN+rVV10": 142.6, "r²SCAN": 152.5, "PBEsol": 103.2, "LDA": 98.4, "HSE06": 139.1}, "polarisation_uC_per_cm2": {"r²SCAN+rVV10": 114.2, "r²SCAN": 114.5, "PBEsol": 112.8, "LDA": 113.7}, "steepest_slope_as_a_field_there_and_back_MV_per_cm": {"r²SCAN+rVV10": [18.7, 17.9], "r²SCAN": [19.6, 19.0], "PBEsol": [14.4, 13.9], "LDA": [14.1, 13.5]}, "reversed_state's_energy_meV_per_formula_unit": {"r²SCAN+rVV10": 8.8, "r²SCAN": 8.4, "PBEsol": 7.6, "LDA": 8.3}, "r²SCAN+rVV10": {"anions'_mean_travel_against_the_cations_A": 1.096, "effective_charge_of_an_anion_over_that_travel_e": -2.99, "images": {"charge_switched_uC_per_cm2": [0.0, 7.3, 17.3, 32.0, 53.6, 85.0, 128.9, 155.2, 180.4, 198.7, 211.7, 221.3, 228.4], "energy_meV_per_formula_unit": [0.0, 8.8, 33.7, 72.1, 113.7, 138.8, 141.9, 136.1, 109.3, 72.8, 39.8, 17.2, 8.8], "largest_force_left_eV_per_A": 0.07}}, "top": {"r²SCAN+rVV10": {"a_A": 3.417, "c_A": 4.341, "c_over_a": 1.27, "mean_u": 0.5132, "least_and_most_buckling_of_a_column_A": [-0.07, -0.03], "volume_per_cation_site_A3": 21.95, "by_element": {"Al": {"coordination": 4.4, "bond_A": 1.967, "bader_charge_e": 2.51}, "Sc": {"coordination": 4.8, "bond_A": 2.108, "bader_charge_e": 1.88}, "Gd": {"coordination": 4.9, "bond_A": 2.227, "bader_charge_e": 1.86}, "N": {"coordination": 4.3, "bond_A": 2.002, "bader_charge_e": -2.32}}}, "gap_eV": {"r²SCAN+rVV10": 2.09, "HSE06": 2.93}}}}, "lowest_free_path_found": {"search": "PET-MAD relaxed 10 paths, towards 1 reversed state. The one that was kept, by its r²SCAN+rVV10 top, began as the route by the layered hexagonal structure, taken by single columns. It has 20 high summits in PET-MAD, of which r²SCAN+rVV10 refined 2.", "barrier_meV_per_formula_unit": {"r²SCAN+rVV10": 72.1, "r²SCAN": 69.3, "PBEsol": 68.1, "LDA": 71.0, "HSE06": 68.1}, "r²SCAN+rVV10": {"barrier_eV_per_cell": 3.46, "barrier_over_the_lowest_uniform_one": 0.51, "columns_at_the_top": {"under a fifth of the way": 10, "on their way": 1, "over four fifths of the way": 13}}, "top": {"r²SCAN+rVV10": {"a_A": 3.265, "c_A": 5.061, "c_over_a": 1.55, "mean_u": 0.5142, "least_and_most_buckling_of_a_column_A": [-0.65, 0.67], "volume_per_cation_site_A3": 23.35, "by_element": {"Al": {"coordination": 3.9, "bond_A": 1.901, "bader_charge_e": 2.49}, "Sc": {"coordination": 4.0, "bond_A": 2.079, "bader_charge_e": 1.89}, "Gd": {"coordination": 4.1, "bond_A": 2.234, "bader_charge_e": 1.88}, "N": {"coordination": 3.7, "bond_A": 1.936, "bader_charge_e": -2.32}}}, "gap_eV": {"r²SCAN+rVV10": 3.11, "HSE06": 3.96}}}, "changes": {"from": "AlN with Sc on 25% of the cation sites, stress-free", "the barrier to uniform reversal by the layered hexagonal structure, in meV per formula unit": {"r²SCAN+rVV10": 25.2, "r²SCAN": 25.7, "PBEsol": 17.8, "LDA": 18.6, "HSE06": 23.8, "methods_agree_on_the_sign": "yes"}, "the barrier on the lowest free path found, in meV per formula unit": {"r²SCAN+rVV10": -3.1, "r²SCAN": -3.9, "PBEsol": -3.3, "LDA": -2.4, "HSE06": -4.2, "methods_agree_on_the_sign": "yes"}, "the polarisation that reverses by the layered hexagonal structure, in μC/cm²": {"r²SCAN+rVV10": -2.7, "r²SCAN": -2.8, "PBEsol": -2.8, "LDA": -2.9, "methods_agree_on_the_sign": "yes"}}, "r²SCAN+rVV10_structure_at_the_top_by_the_layered_hexagonal_structure": {"cell_A": [[10.251, 0.0, 0.0], [0.0, 11.837, 0.0], [0.0, 0.0, 8.681]], "fractional_positions": {"Al": "0.9979 0.0029 0.9685; 0.1574 0.2500 0.9715; 0.0015 0.1613 0.2228; 0.1668 0.4057 0.2140; 0.9973 0.0006 0.4705; 0.1585 0.2495 0.4669; 0.9983 0.1604 0.7163; 0.1607 0.4136 0.7240; 0.0018 0.4965 0.9689; 0.1639 0.9260 0.2238; 0.0009 0.4953 0.4692; 0.1664 0.7569 0.4746; 0.9989 0.6680 0.7163; 0.1616 0.9213 0.7145; 0.3307 0.1728 0.2198; 0.4992 0.4138 0.2194; 0.5065 0.2492 0.4656; 0.3310 0.4949 0.9701; 0.5042 0.7497 0.9626; 0.5019 0.9208 0.2229; 0.5037 0.7547 0.4758; 0.5037 0.9178 0.7163; 0.8377 0.2403 0.9740; 0.6689 0.1606 0.2282; 0.6703 0.9972 0.4686; 0.8343 0.2382 0.4651; 0.6705 0.1562 0.7120; 0.6633 0.5083 0.9789; 0.8322 0.7530 0.9562; 0.8361 0.9244 0.2252; 0.6659 0.5033 0.4597; 0.8313 0.7566 0.4827; 0.6687 0.6758 0.7161; 0.8374 0.9200 0.7143", "Sc": "0.1635 0.7562 0.9629; 0.3313 0.0014 0.9717; 0.5080 0.2510 0.9775; 0.3345 0.0020 0.4687; 0.3294 0.1746 0.7194; 0.5041 0.4179 0.7208; 0.3382 0.6681 0.2202; 0.3271 0.4912 0.4674; 0.3354 0.6667 0.7187; 0.6728 0.9945 0.9714; 0.8316 0.4053 0.2206; 0.6647 0.6765 0.2233", "Gd": "0.9977 0.6687 0.2237; 0.8314 0.4111 0.7208", "N": "0.9995 0.0014 0.2289; 0.1627 0.2452 0.2254; 0.0012 0.1625 0.4733; 0.1521 0.4071 0.4777; 0.0010 0.0007 0.7241; 0.1470 0.2536 0.7280; 0.9992 0.1644 0.9799; 0.1636 0.4137 0.9753; 0.0109 0.4828 0.2262; 0.1774 0.7694 0.2328; 0.9994 0.6656 0.4916; 0.1553 0.9178 0.4759; 0.0158 0.5084 0.7269; 0.1580 0.7601 0.7191; 0.9864 0.6612 0.9584; 0.1546 0.9265 0.9774; 0.3344 0.0069 0.2263; 0.5034 0.2472 0.2323; 0.3314 0.1826 0.4710; 0.5125 0.4119 0.4692; 0.3331 0.9938 0.7235; 0.5174 0.2421 0.7216; 0.3227 0.1782 0.9809; 0.5014 0.4264 0.9831; 0.3297 0.4839 0.2206; 0.4986 0.7651 0.2319; 0.3342 0.6741 0.4770; 0.5113 0.9151 0.4763; 0.3218 0.4895 0.7306; 0.5107 0.7588 0.7217; 0.3436 0.6612 0.9733; 0.4997 0.9066 0.9775; 0.6679 0.9990 0.2330; 0.8353 0.2308 0.2327; 0.6671 0.1613 0.4702; 0.8302 0.4147 0.4648; 0.6683 0.9961 0.7193; 0.8332 0.2224 0.7220; 0.6802 0.1660 0.9840; 0.8335 0.4109 0.9832; 0.6556 0.4996 0.2219; 0.8246 0.7717 0.2359; 0.6675 0.6682 0.4815; 0.8355 0.9214 0.4810; 0.6588 0.5213 0.7320; 0.8333 0.7561 0.7170; 0.6696 0.6736 0.9701; 0.8479 0.9113 0.9729"}}, "run_times": ["one route's r²SCAN+rVV10 relaxations and elastic bands in our DFT code, with starts and steps from PET-MAD (96 atoms): 1,160 s on 8 vCPUs (Intel Xeon).", "a search for paths with PET-MAD, and its r²SCAN+rVV10 saddles in our DFT code, 2 runs (96 atoms): 2,865 to 7,822 s each on 8 vCPUs (AMD EPYC, Intel Xeon).", "r²SCAN+rVV10 single points in our DFT code, with a search for lower electronic states and Bader charges (96 atoms): 1,706 s on 8 vCPUs (Intel Xeon).", "the phases, bands and saddle relaxed again in r²SCAN, in our DFT code, with steps from PET-MAD (96 atoms): 1,301 s on 8 vCPUs (Intel Xeon).", "r²SCAN single points in our DFT code, with a search for lower electronic states (96 atoms): 401 s on 8 vCPUs (Intel Xeon).", "the phases, bands and saddle relaxed again in PBEsol, in our DFT code, with steps from PET-MAD (96 atoms): 512 s on 8 vCPUs (Intel Xeon).", "PBEsol single points in our DFT code, with a search for lower electronic states (96 atoms): 270 s on 8 vCPUs (Intel Xeon).", "the phases, bands and saddle relaxed again in LDA, in our DFT code, with steps from PET-MAD (96 atoms): 534 s on 8 vCPUs (Intel Xeon).", "LDA single points in our DFT code, with a search for lower electronic states (96 atoms): 155 s on 8 vCPUs (AMD EPYC).", "HSE06 single points in our DFT code, with a search for lower electronic states (96 atoms): 38 s on one H100.", "r²SCAN+rVV10 single points in our DFT code, with a search for lower electronic states and Berry phases (96 atoms): 585 s on 8 vCPUs (Intel Xeon).", "r²SCAN single points in our DFT code, with a search for lower electronic states and Berry phases (96 atoms): 388 s on 8 vCPUs (AMD EPYC).", "PBEsol single points in our DFT code, with a search for lower electronic states and Berry phases (96 atoms): 248 s on 8 vCPUs (AMD EPYC).", "LDA single points in our DFT code, with a search for lower electronic states and Berry phases (96 atoms): 490 s on 8 vCPUs (Intel Xeon)."]}